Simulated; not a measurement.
{"formula": "Eu3MnO6", "space_group": "R-3", "property": "Bader charges", "method": {"name": "r²SCAN+U (U = 1.7 eV on Mn), with Bader's analysis of the density", "program": "our DFT code", "known_error": "In our tests on over 100 crystals, our DFT code's and VASP's mean charges of an element differed by 0.01 e in the median, and by about 0.3 e at most, in perchlorates, where our DFT code's match a calculation with all the electrons."}, "notes": ["A Bader charge is not an oxidation state: in a salt it's usually smaller, and in an alloy it also counts how the atoms share the space.", "Our own script averages the atoms' charges, and gives any maximum of the density on a bond between two like atoms of a non-metal or metalloid to those atoms.", "Electrons between the atoms, as in an electride, count as an atom's unless the density has a maximum there.", "The remaining notes are on the crystal's structure and ground state.", "r²SCAN can make the volume of a compound of divalent Eu 5% too small. It also binds trivalent Eu too weakly, by about 0.6 eV for each Eu atom beyond its usual error, in our test against measurement.", "r²SCAN+U can choose the wrong magnetic order, or give one to a crystal that really has none."], "caution": "The crystal's structure or ground state is in some doubt; see the notes after the results.", "structure": {"cell": {"a": 9.528, "c": 10.825}, "sites": [["Eu", "18f", 0.0424, 0.2687, 0.2004], ["Mn", "3a", 0, 0, 0], ["Mn", "3b", 0, 0, 0.5], ["O", "18f", 0.0272, 0.1773, 0.8971], ["O", "18f", 0.0299, 0.1885, 0.4043]], "relaxed_in": "r²SCAN+U (U = 1.7 eV on Mn)", "starting_structure": "a guess, made by putting other elements into another crystal's structure, and relaxing or resizing it with learned potentials"}, "values": {"mean_charges_e": {"Eu": 1.92, "Mn": 1.99, "O": -1.29}, "mean_basin_volumes_Å3": {"Eu": 16.4, "Mn": 7.0, "O": 14.3}}, "ground_state": {"method": "r²SCAN+U", "program": "our DFT code", "energy_above_hull_meV_per_atom": 57, "magnetic_order": "ferrimagnetic", "kind_of_order_is_decided_in_this_method": false}, "notes_on_the_results": {"notes": ["The remaining notes are on the crystal's structure and ground state.", "Its Eu has a moment of about 6 μB, which marks it as trivalent, or nearly so. The real trivalent ion has no moment in its ground state, since its orbital moment, which is left out here, cancels its spin. r²SCAN+U also puts its one empty majority-spin 4f level at or just above the Fermi level, which closes any real gap or makes it far too narrow.", "The magnetic order is undecided, since the lowest states are too close to rank with confidence.", "The Mn ions lie on a symmetry axis and, by a rough count from the net moment, may have their d level partly filled. Uniform strains that split it led to no clearly lower state, but no run started from a Jahn–Teller distortion that alternates from ion to ion. So r²SCAN+U could have missed a gap that needs such a distortion, or an order of the orbitals or charges.", "r²SCAN puts europium's filled 4f states too high, which often closes a gap, and then makes its magnetic order unreliable. In that functional the crystal's electrons nearly fill whole bands, so the real one may well be a semiconductor."]}, "run_times": {"this_property": ["Our DFT code, r²SCAN+U single point with Bader charges (20 atoms, 324 k-points, spin-polarised): 3.5 min on 16 vCPUs (Intel Xeon)."]}}